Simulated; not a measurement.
{"formula": "K3PO3S", "space_group": "P2_1/m", "property": "relaxed structure and formation energy", "method": {"name": "r²SCAN", "program": "dft", "known_error": "On oxides and halides in our tests, it missed measured formation enthalpies by 0.07 eV per atom and volumes by 1% on average. Its competing phases and elements may have used any of our builds. Put on one zero, their energies agreed within 0.13 meV per atom in nine of ten, but about one magnetic run in fifty ended in another state."}, "notes": ["A learned potential took the relaxation's first steps, and DFT finished it. No distortion of lower symmetry was looked for, except any that an order of spins or orbitals brings, so the crystal may be unstable against one.", "The hull is built from a list of measured and predicted phases of these elements, in the same method. Most of those were relaxed by a learned potential and then loosely by DFT, which in a few left the potential's cell as it was.", "A label such as K1 counts that element's sites, in the structure's order.", "The formation energy is relative to bcc K, black P (measured enthalpies usually start from red P or else from white P, which lies higher), O₂ molecules and orthorhombic S₈.", "Our list of phases has no other structure of this formula, so none was compared.", "The gap in r²SCAN is typically 20 to 30% too narrow, by our tests."], "values": {"formation_energy_eV_per_atom": -2.122, "energy_above_hull_meV_per_atom": 0, "cohesive_energy_eV_per_atom": 4.3, "band_gap_eV": 4.57, "gap_is_direct": false, "least_direct_gap_eV": 4.59, "density_g_per_cm3": 2.46, "volume_Å3_per_atom": 19.24, "magnetic_order": "none", "dimensions_of_bonding": 3, "is_polar": false, "nearest_neighbours_Å": {"P–O": 1.53, "P–S": 2.1, "K–O": 2.59}, "neighbours": {"K1": "4 O (2 at 2.74 and 2 at 2.86 Å) and 3 S (1 at 3.27 and 2 at 3.32 Å) [1 more S at 3.80 Å]", "K2": "8 O (5 at 2.81 to 2.92 and 3 at 3.33 to 3.53 Å) and 1 S at 3.27 Å", "K3": "3 O (1 at 2.59 and 2 at 2.62 Å) and 3 S (1 at 3.25 and 2 at 3.44 Å)", "P": "3 O (1 at 1.53 and 2 at 1.54 Å) and 1 S at 2.10 Å", "O1 and O2": "1 P at 1.53 to 1.54 Å and 5 K (4 at 2.59 to 2.92 and 1 at 3.33 to 3.53 Å)", "S": "1 P at 2.10 Å and 7 K at 3.25 to 3.44 Å"}, "shortest_distances_of_other_pairs_Å": {"K–P": 3.25, "K–K": 3.51}, "lowest_mixture_of_other_formulas": [{"formula": "K3PO4", "space_group": "Pnma", "share_of_atoms": 0.75, "formation_energy_eV_per_atom": -2.393, "structure_is_from": "the Materials Project"}, {"formula": "K3PS4", "space_group": "Pnma", "share_of_atoms": 0.25, "formation_energy_eV_per_atom": -1.186, "structure_is_from": "the Materials Project"}], "energy_above_that_mixture_meV_per_atom": -31}, "structure": {"cell": {"a": 6.347, "b": 5.754, "c": 8.6, "beta": 101.45}, "sites": [["K", "2e", 0.1781, 0.25, 0.0314], ["K", "2e", 0.2502, 0.25, 0.5055], ["K", "2e", 0.7168, 0.25, 0.2328], ["P", "2e", 0.8167, 0.25, 0.7058], ["O", "2e", 0.7018, 0.25, 0.5315], ["O", "4f", 0.0463, 0.5306, 0.2517], ["S", "2e", 0.5826, 0.25, 0.848]], "relaxed_in": "r²SCAN", "before_relaxation": {"source": "a calculated one from the Open Quantum Materials Database", "space_group": "P2_1/m", "cell": {"a": 6.356, "b": 5.755, "c": 8.542, "beta": 101.48}, "sites": [["K", "2e", 0.1852, 0.25, 0.0305], ["K", "2e", 0.2498, 0.25, 0.5043], ["K", "2e", 0.7207, 0.25, 0.229], ["P", "2e", 0.8113, 0.25, 0.7069], ["O", "2e", 0.7016, 0.25, 0.5286], ["O", "4f", 0.0517, 0.529, 0.2473], ["S", "2e", 0.5713, 0.25, 0.8452]]}}, "notes_on_the_results": {"notes": ["The relaxed crystal is itself among the listed phases, one from OQMD.", "No moments survive from a start with parallel spins.", "The band gap is indirect, from the zone-boundary point k = (0.5, 0, −0.5) to Γ. The least direct gap lies at Γ. Here k is in the reciprocal axes of the conventional cell."]}, "run_times": {"relaxation_and_ground_state": ["The learned potential PET-MAD, first guess at the structure, which DFT may not use (16 atoms): 15 s on 4 vCPUs (AMD EPYC).", "r²SCAN single point (16 atoms, 36 k-points, spin-polarised): 30 s on 4 vCPUs (Intel Xeon).", "r²SCAN single point (16 atoms, 120 k-points): 15 s on 16 vCPUs (Intel Xeon).", "r²SCAN relaxation (16 atoms, 36 k-points, 5 steps): 12 s on 16 vCPUs (Intel Xeon).", "r²SCAN single point with band energies, 2 runs (16 atoms, 36 k-points): 8 s (bands at 36 k-points) and 11 s (bands at 93 k-points) on 16 vCPUs (Intel Xeon).", "Together these used 15 vCPU-minutes."]}}